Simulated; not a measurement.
{"material": "amorphous Si₂₀Te₈₀", "family": "chalcogenide glasses", "design": {"Ge": 0, "As": 0, "Sb": 0, "Si": 20, "Ga": 0, "chalcogens": {"Te": 100}}, "nominal_atomic_percent": {"Si": 20, "Te": 80.0}, "method": "A learned potential (a NEP fitted to r²SCAN-D3) cooled 16 melts of about 400 atoms from 1400 K at 0.5 K/ps in LAMMPS. The melts were cooled under 0.1 GPa, which was then released. The densities and neighbours are the potential's, at 300 K, over the 16 that stayed amorphous. The mean coordination counts an atom's neighbours, which lie within 1.18 times the sum of the covalent radii. The neighbours are counted in the same way. The rest are means over small cells, which the potential quenched faster. r²SCAN-D3 in the DFT code relaxed the atoms without spin, in a cell whose volume the potential had set, and HSE06 was run on the result. A gap lies between a cell's highest filled and lowest empty levels at Γ. The gap without tail states leaves about four orbitals per hundred atoms out of each band. The formation energy is from the elements' crystals, with no correction. The quench is many orders of magnitude faster than any real melt's, and the glass has no hydrogen or pores, so a deposited film may be denser or lighter. This composition may crystallise or unmix when it is really melted. In tests r²SCAN-D3 lowered the potential's resting cells by 20 to 75 meV/atom, so the potential's structures are approximate.", "check_against_measurements": {"summary": "This method's density was compared with 44 bulk chalcogenide glasses. It was 5% low on average and 12% low at worst, and a change between any two was off by 4.4% (root mean square). Between like glasses of one series it did no better than keeping the volume of an atom constant. The error follows the composition, for a reason that is unchecked. Ge–As–Se glasses with at most 25% Ge and at least 60% Se were 6 to 10% too light and GeS₂ 12%, while selenides with 33 to 40% Ge were within 2%, glasses with Ga within about 3%, and tellurides 0 to 5% too light. The number density is the same quantity over the known mean mass, so it has the same errors. No deposited film was compared, and nor was any gap, formation energy or coordination number.", "properties": {"density": {"bar": "met", "least_change_taken_as_resolved": "13%"}, "number density": {"bar": "met", "least_change_taken_as_resolved": "13%"}}}, "density_g_per_cm3": {"mean": 4.861, "standard_error": 0.008}, "atoms_per_nm3": {"mean": 27.181, "standard_error": 0.046}, "mean_coordination": {"mean": 2.525, "standard_error": 0.008}, "formation_energy_ev_per_atom": {"mean": 0.05, "standard_error": 0.003}, "r2scan_gap_ev": {"mean": 0.499, "standard_error": 0.098}, "r2scan_gap_without_tail_states_ev": {"mean": 1.11, "standard_error": 0.027}, "hse06_gap_ev": {"mean": 0.761, "standard_error": 0.144}, "hse06_gap_without_tail_states_ev": {"mean": 1.496, "standard_error": 0.037}, "each_glass_density_g_per_cm3": [4.875, 4.853, 4.795, 4.854, 4.885, 4.834, 4.881, 4.838, 4.886, 4.837, 4.816, 4.906, 4.89, 4.912, 4.841, 4.875], "neighbours": {"Si": {"Si": {"number": 0.23, "distance_angstrom": 2.36}, "Te": {"number": 3.77, "distance_angstrom": 2.539}}, "Te": {"Si": {"number": 0.943, "distance_angstrom": 2.539}, "Te": {"number": 1.214, "distance_angstrom": 2.873}}}, "small_cells": {"asked": 6, "relaxed": 6, "with_hse06": 6, "whose_relaxation_ended_early": 0, "with_crystalline_order": 0}, "run_times": ["a learned potential's quench at 0.5 K/ps in LAMMPS, 4 melts to a run, 4 runs (400 atoms): 5,712 to 5,797 s each on 4 vCPUs (AMD EPYC).", "a learned potential's quench of 6 small cells in LAMMPS (80 atoms): 185 s on 4 vCPUs (AMD EPYC).", "r²SCAN-D3 relaxation, 6 runs (80 atoms): 389 to 1,186 s each on 16 vCPUs (AMD EPYC, Intel Xeon).", "r²SCAN-D3 single point, 6 runs (80 atoms): 29 to 65 s each on 16 vCPUs (Intel Xeon).", "HSE06 single point, 6 runs (80 atoms): 264 to 560 s each on 16 vCPUs (Intel Xeon)."]}